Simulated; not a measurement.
{"formula": "C16H32O4", "space_group": "P-1", "property": "orbital make-up of the electronic states", "method": {"name": "r²SCAN+rVV10, with Löwdin's projections of the states", "program": "our DFT code", "known_error": "In our tests on 61 crystals, our DFT code and VASP agreed within 0.05 eV on a centre and 1 point on a share nine times in ten, but another choice of orbitals often changes a share by 10 to 60% of itself, and typically moves a centre by 0.1 eV, or by 0.3 for an early metal's d and 0.7 for a metal's p."}, "notes": ["Our DFT code projects the states on free atoms' orbitals, made orthogonal by Löwdin's method, and our own script averages over energy, so counts and shares are approximate.", "A shell's centre is the mean energy of the middle 80% of its filled states, over all its element's atoms, and its marks are the means around their 10% and 90% points. Its count includes its share of the bonds, so a formally empty shell has one too.", "Energies are from the valence-band top, and states are counted down to −12 eV. A shell may have gaps between its marks, so its centre is a mean and needn't be a level. Weight in a distant band can pull a mark far out, and the centre too.", "The shares of the highest filled and the lowest empty state are means over any states that are degenerate with them. Those within 0.3 eV can differ, since a flatter band nearby can outweigh that state.", "The rest of the states lies in shells that aren't named, such as most elements' outer s, or in no orbital, as between the atoms.", "The remaining notes are on the crystal's structure and ground state.", "In a crystal of molecules, the gap in r²SCAN+rVV10 was typically 35 to 45% narrower than by G₀W₀ in our tests."], "caution": "Some of these results are doubtful; see the notes after them.", "values": {"filled_shells": {"C 2p": {"electrons_per_atom": 3.0, "centre_eV": -3.9, "lower_mark_eV": -8.0, "upper_mark_eV": -1.1}, "H 1s": {"electrons_per_atom": 0.8, "centre_eV": -4.61, "lower_mark_eV": -10.8, "upper_mark_eV": -1.3}, "O 2p": {"electrons_per_atom": 4.4, "centre_eV": -2.87, "lower_mark_eV": -7.5, "upper_mark_eV": -0.1}}, "shares_within_0.3_eV_of_the_valence_band_top_percent": {"O 2p": 60, "C 2p": 27, "H 1s": 12, "the rest": 2}, "shares_within_0.3_eV_of_the_conduction_band_bottom_percent": {"C 2p": 81, "O 2p": 6, "H 1s": 3, "the rest": 10}, "shares_of_the_highest_filled_state_percent": {"O 2p": 58, "C 2p": 29, "H 1s": 12, "the rest": 2}, "shares_of_the_lowest_empty_state_percent": {"C 2p": 79, "O 2p": 6, "H 1s": 4, "the rest": 11}}, "structure": {"cell": {"a": 5.797, "b": 7.922, "c": 9.142, "alpha": 99.62, "beta": 97.83, "gamma": 98.85}, "sites": [["C", "2i", 0.0271, 0.0679, 0.0569], ["C", "2i", 0.0698, 0.42, 0.2724], ["C", "2i", 0.0276, 0.1148, 0.6959], ["C", "2i", 0.13, 0.8941, 0.8296], ["C", "2i", 0.1643, 0.7035, 0.7948], ["C", "2i", 0.2701, 0.6531, 0.9406], ["C", "2i", 0.3349, 0.6878, 0.6814], ["C", "2i", 0.4079, 0.1872, 0.6357], ["H", "2i", -0.0507, 0.1242, 0.5821], ["H", "2i", 0.0779, 0.8378, 0.2209], ["H", "2i", 0.034, 0.5518, 0.3014], ["H", "2i", 0.1541, 0.385, 0.3745], ["H", "2i", 0.1464, 0.6549, 0.0208], ["H", "2i", 0.1944, 0.4216, 0.1928], ["H", "2i", 0.1984, 0.1534, 0.0734], ["H", "2i", 0.2592, 0.7168, 0.5745], ["H", "2i", 0.3052, 0.9766, 0.8702], ["H", "2i", 0.3081, 0.5214, 0.9161], ["H", "2i", 0.3251, 0.1912, 0.5215], ["H", "2i", 0.3715, 0.5554, 0.6606], ["H", "2i", 0.4347, 0.7414, 0.9953], ["H", "2i", 0.4596, 0.0599, 0.6362], ["H", "2i", 0.4355, 0.7111, 0.3291], ["H", "2i", 0.5035, 0.7772, 0.7232], ["O", "2i", 0.0328, 0.9368, 0.6889], ["O", "2i", 0.2517, 0.2208, 0.7399]], "relaxed_in": "r²SCAN+rVV10", "starting_structure": "a measured one from the Crystallography Open Database"}, "ground_state": {"method": "r²SCAN+rVV10", "program": "our DFT code", "energy_above_hull_meV_per_atom": 138, "magnetic_order": "none"}, "notes_on_the_results": {"notes": ["What a shell has below the lowest energy that is counted, as in the 2s bands of N, O and F, is left out, so its count can be short. That limit may run through a band here, so the marks and centres of H 1s may depend on it.", "The remaining notes are on the crystal's structure and ground state.", "Its volume ends 11% smaller and its cell's a ends 7% shorter than in the measured structure from which it began. The calculation leaves out thermal and zero-point expansion."]}, "run_times": {"this_property": ["Our DFT code, r²SCAN+rVV10 single point with density of states (52 atoms, 60 k-points, 560-point k-mesh for the density of states): 1.9 min on 16 vCPUs (Intel Xeon)."]}}